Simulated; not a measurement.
{"formula": "LiNbO2F2", "space_group": "P2_1/c", "property": "spin–orbit splittings at the band edges", "method": {"name": "r²SCAN with spin–orbit coupling", "program": "dft", "known_error": "In our tests on 11 semiconductors with no atom heavier than tellurium, r²SCAN's split-off energies were typically 5% under the measured ones (in Carrier and Wei, arXiv:cond-mat/0403409), while its gaps are usually too narrow, and its spin splittings have had only one test against measurement (Sakano et al., arXiv:1205.3005)."}, "notes": ["The bands, and so the gap, were made self-consistent with spin–orbit coupling, with no atom moved.", "The crystal has an inversion, which with time reversal keeps every level twofold, so no band's spins are split.", "Coordinates of k are in the reciprocal axes of the conventional cell.", "The remaining notes are on the crystal's structure and ground state.", "In a wide-gap oxide of Ti, V, Nb, Ta, Mo or W, the gap in r²SCAN is typically 0 to 15% below the measured edge of absorption, by our tests."], "values": {"r²SCAN_gap_without_the_coupling_eV": 4.0, "r²SCAN_gap_with_the_coupling_eV": 4.0, "valence_top_at": "near k = (0.5, 0.46, 0)", "conduction_bottom_at": "zone-boundary point k = (0.5, 0, 0)", "valence_spin_splitting_meV": 0, "valence_spin_splitting_coefficient_α_eV_Å": 0, "conduction_spin_splitting_meV": 0, "conduction_spin_splitting_coefficient_α_eV_Å": 0}, "structure": {"cell": {"a": 7.449, "b": 5.031, "c": 7.406, "beta": 102.43}, "sites": [["Li", "4e", 0.1487, 0.2395, 0.3341], ["Nb", "4e", 0.3323, 0.7325, 0.1619], ["O", "4e", 0.3052, 0.605, 0.929], ["O", "4e", 0.4433, 0.0743, 0.8016], ["F", "4e", 0.0892, 0.5778, 0.1925], ["F", "4e", 0.1889, 0.0644, 0.0825]], "relaxed_in": "r²SCAN", "starting_structure": "a calculated one from the Materials Project"}, "ground_state": {"method": "r²SCAN", "program": "dft", "energy_above_hull_meV_per_atom": 9, "magnetic_order": "none"}, "notes_on_the_results": {"notes": ["Without the coupling, neither edge is a threefold level that lies clear of the other bands, so no split-off energy is given."]}, "run_times": {"this_property": ["r²SCAN+SOC single point with band energies (24 atoms, 36 k-points, with a search for the band edges over many further k-points): 25 s on 16 vCPUs (Intel Xeon)."]}}